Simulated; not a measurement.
{"formula": "Y3Mg3PdCuZn", "space_group": "P-6", "property": "relaxed structure and formation energy", "method": {"name": "r²SCAN", "program": "dft", "known_error": "On alloys and other crystals with few anions or none in our tests, it missed measured formation enthalpies by 0.05 eV per atom and volumes by 1.5% on average. Its competing phases and elements may have used one too. Put on one zero, their energies agreed within 0.13 meV per atom in nine of ten, but about one magnetic run in fifty ended in another state."}, "notes": ["A learned potential took the relaxation's first steps, and DFT finished it. No distortion of lower symmetry was looked for, except any that an order of spins or orbitals brings, so the crystal may be unstable against one.", "The hull is built from a list of measured and predicted phases of these elements, in the same method. Most of those were relaxed by a learned potential and then loosely by DFT, which in a few left the potential's cell as it was.", "In our tests the cohesive energies of 22 transition metals missed by 0.4 eV per atom on average, and a compound carries its elements' errors in proportion.", "The states at the Fermi level are averaged over about 0.1 eV.", "Our list of phases has no other structure of this formula, so none was compared."], "values": {"formation_energy_eV_per_atom": -0.406, "energy_above_hull_meV_per_atom": 3, "cohesive_energy_eV_per_atom": 3.4, "band_gap_eV": 0.0, "states_at_fermi_level_per_eV_per_atom": 0.76, "unenhanced_sommerfeld_coefficient_mJ_per_K2_per_mol_of_atoms": 1.79, "density_g_per_cm3": 4.85, "volume_Å3_per_atom": 21.9, "magnetic_order": "none", "dimensions_of_bonding": 3, "is_polar": false, "nearest_neighbours_Å": {"Mg–Cu": 2.7, "Mg–Zn": 2.91, "Mg–Pd": 2.95, "Y–Pd": 2.98}, "neighbours": {"Y": "2 Pd at 2.98 Å, 2 Zn at 3.08 Å, 1 Cu at 3.11 Å and 6 Mg (2 at 3.30, 2 at 3.35 and 2 at 3.38 Å)", "Mg": "2 Cu at 2.70 Å, 1 Zn at 2.91 Å, 1 Pd at 2.95 Å, 2 Mg at 3.14 Å and 6 Y (2 at 3.30, 2 at 3.35 and 2 at 3.38 Å)", "Pd": "3 Mg at 2.95 Å and 6 Y at 2.98 Å", "Cu": "6 Mg at 2.70 Å and 3 Y at 3.11 Å", "Zn": "3 Mg at 2.91 Å and 6 Y at 3.08 Å"}, "shortest_distances_of_other_pairs_Å": {"Y–Y": 3.83, "Pd–Pd": 4.0, "Cu–Cu": 4.0, "Zn–Zn": 4.0}, "lowest_mixture_of_other_formulas": [{"formula": "Y3Mg3Pd2Cu", "space_group": "P-62m", "share_of_atoms": 0.5, "formation_energy_eV_per_atom": -0.532, "structure_is_from": "OQMD"}, {"formula": "Y3Mg3CuZn2", "space_group": "P-62m", "share_of_atoms": 0.5, "formation_energy_eV_per_atom": -0.284, "structure_is_from": "OQMD"}], "energy_above_that_mixture_meV_per_atom": 3}, "structure": {"cell": {"a": 7.545, "c": 3.997}, "sites": [["Y", "3j", 0.3233, 0.0741, 0], ["Mg", "3k", 0.0914, 0.6632, 0.5], ["Pd", "1b", 0, 0, 0.5], ["Cu", "1c", "1/3", "2/3", 0], ["Zn", "1f", "2/3", "1/3", 0.5]], "relaxed_in": "r²SCAN", "before_relaxation": {"source": "a calculated one from the Open Quantum Materials Database", "space_group": "P-6", "cell": {"a": 7.515, "c": 4.043}, "sites": [["Y", "3j", 0.3246, 0.0735, 0], ["Mg", "3k", 0.0921, 0.6675, 0.5], ["Pd", "1b", 0, 0, 0.5], ["Cu", "1c", "1/3", "2/3", 0], ["Zn", "1f", "2/3", "1/3", 0.5]]}}, "notes_on_the_results": {"notes": ["The formation energy is relative to hcp Y (ferromagnetic in r²SCAN, unlike the real metal; the moments lower that metal by about 40 meV per Y atom), hcp Mg, fcc Pd (ferromagnetic in r²SCAN, unlike the real metal; the moments lower that metal by about 10 meV per Pd atom), fcc Cu and hcp Zn.", "No lower state came from starting with parallel or opposed spins. The first, coarse run had moments, which died in the relaxation."]}, "run_times": {"relaxation_and_ground_state": ["The learned potential PET-MAD, first guess at the structure, which DFT may not use (9 atoms): 9 s on 4 vCPUs (Intel Xeon).", "r²SCAN single point, 8 runs (9 atoms): from 13 s (250 k-points, light settings) to 24 s (637 k-points) on 4 vCPUs (AMD EPYC), summing to 2.4 min.", "r²SCAN single point, 5 runs (spin-polarised, light settings): from 18 s (9 atoms, 225 k-points) to 52 s (18 atoms, 162 k-points) on 16 vCPUs (AMD EPYC), summing to 2.9 min.", "r²SCAN relaxation, 2 runs (9 atoms, 250 k-points, spin-polarised, 5 steps): 25 to 28 s each on 16 vCPUs (AMD EPYC).", "r²SCAN single point with band energies (9 atoms, 270 k-points, bands at 152 k-points): 17 s on 16 vCPUs (AMD EPYC).", "Together these used 75 vCPU-minutes."]}}